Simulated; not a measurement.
{"formula": "SrAu2O4", "space_group": "I4_1/a", "property": "quasiparticle band gap", "method": {"name": "G₀W₀ from r²SCAN, without phonons or spin–orbit coupling, but for the values that name the coupling", "program": "dft", "known_error": "In our tests on 25 oxides such as SnO₂, CaO and LaAlO₃, G₀W₀ from r²SCAN missed 12 measured band gaps by 0.4 eV on average, either way, and lay 0.3 above 13 edges of absorption."}, "notes": ["For the gap with spin–orbit coupling, each band edge is moved as the coupling moves it in r²SCAN.", "Excitons absorb light below this gap: by some tens of meV in a covalent semiconductor, by up to several tenths of an eV in an oxide, and by 1 to 4 eV where molecular ions or separate groups, such as NO₂⁻ or VO₄³⁻, hold them.", "The DFT code gives the quasiparticle levels, and our own scripts extrapolate them in plane waves and k-points and interpolate them onto a denser mesh of k-points.", "Coordinates of k are in the reciprocal axes of the conventional cell."], "caution": "Some of these results are doubtful; see the notes after them.", "structure": {"origin_choice": 2, "cell": {"a": 6.213, "c": 10.188}, "sites": [["Sr", "4a", 0, 0.25, 0.125], ["Au", "8d", 0, 0, 0.5], ["O", "16f", 0.151, 0.4692, 0.3268]], "relaxed_in": "r²SCAN", "starting_structure": "a measured one from the Crystallography Open Database"}, "values": {"band_gap_eV": 3.32, "gap_type": "indirect, but nearly direct", "valence_top_at": "zone-boundary point k = (0.5, 0, 0.5)", "conduction_bottom_at": "near k = (0, 0, 0.36)", "least_direct_gap_eV": 3.36, "least_direct_gap_at": "Γ", "numerical_error_eV": 0.06, "quasiparticle_weight_at_valence_top": 0.74, "quasiparticle_weight_at_conduction_bottom": 0.76, "gap_between_the_same_states_in_r²SCAN_eV": 1.95, "gap_between_the_same_states_with_bare_exchange_eV": 11.1, "band_gap_with_spin_orbit_eV": 3.22, "gap_type_with_spin_orbit": "direct, or nearly so", "valence_top_with_spin_orbit_at": "Γ", "conduction_bottom_with_spin_orbit_at": "Γ", "least_direct_gap_with_spin_orbit_eV": 3.22}, "ground_state": {"method": "r²SCAN", "program": "dft", "energy_above_hull_meV_per_atom": 0, "band_gap_eV": 1.95, "band_gap_with_spin_orbit_eV": 1.84, "magnetic_order": "none"}, "notes_on_the_results": {"notes": ["Other k-points, in another valley or along a flat band, lie so near an edge in energy that whether the gap is direct is too close to tell. Taken at face value, the valence band is about as high at a point near k = (0.38, 0.29, 0) as at the zone-boundary point k = (0.5, 0, 0.5).", "On 32 k-points, with the screening and the empty bands cut off at 100 eV, G₀W₀'s gap is an unconverged 3.23 eV. Extrapolating the mesh, from 16 and 32 points, changes that by −0.01 eV. Extrapolating the basis, by runs with harder PAW files and cutoffs of up to 260 eV on a coarser mesh, and by a remainder that is fitted to higher cutoffs in small cells, changes it by +0.10 eV. An edge lies between the mesh's points, where the correction is interpolated. The numerical error is about ±0.06 eV, mostly from the basis."]}, "run_times": {"this_property": ["G₀W₀@r²SCAN quasiparticle energies with their ground state, 5 runs (14 atoms): from 11 s (4 k-points, 518 bands, 100 eV screening cutoff) to 38 s (4 k-points, 1,018 bands, 165 eV screening cutoff) on 4 vCPUs (AMD EPYC), summing to 2.1 min.", "G₀W₀@r²SCAN quasiparticle energies with their ground state (14 atoms, 4 k-points, 1,944 bands, 260 eV screening cutoff): 29 s on 16 vCPUs (AMD EPYC).", "r²SCAN+SOC single point with band energies (14 atoms, 4×4×4 k-mesh, with a search for the band edges over many further k-points): 11 s on 16 vCPUs (AMD EPYC).", "r²SCAN single point with band energies (14 atoms, 4×4×4 k-mesh, bands at 1 k-point): 7 s on 4 vCPUs (AMD EPYC).", "Together these used 20 vCPU-minutes."]}}